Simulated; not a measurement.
{"formula": "Cs2SO4", "space_group": "Pnma", "property": "phonon spectrum", "method": {"name": "harmonic phonons by finite displacements in r²SCAN", "program": "The DFT code for the forces and phonopy 4.13 for the interpolation, with our own scripts for the force constants and sums", "known_error": "In our tests of r²SCAN on insulators without moments, the highest optical frequency at Γ, without any longitudinal shift, was typically 1.3% from the measured one (91 crystals) and the entropy at 298 K 1.2% (62), with nine in ten within about 6 and 4%, but one soft polar mode was 30% too low."}, "notes": ["The force constants are from frozen waves at 8 distinct wavevectors, on a superlattice that is at least 12 Å across.", "The LO–TO splitting is from Born charges and ε∞ found by perturbation theory with r²SCAN.", "The optical frequencies at Γ are without the shift of the longitudinal modes.", "The sums over the modes are given whether or not the crystal survives to each temperature, and leave out anharmonicity and thermal expansion.", "An instability between the calculated wavevectors could be missed, as could a weak one to a uniform strain.", "The Debye temperature is that of a Debye spectrum with the same mean frequency, and can lie far from the usual one, which rests on the sound waves.", "The dispersion's lines are in the reciprocal axes of the conventional cell, and run from Γ up to the wave that doubles the primitive cell. A point with * is interpolated, which is least sure for the lowest branches, and can make a real mode imaginary. At ζ = 0 the longitudinal modes have their shift for that direction.", "Wavevectors q are in the reciprocal axes of the conventional cell.", "The remaining notes are on the crystal's structure and ground state.", "The gap in r²SCAN is typically 20 to 30% too narrow, by our tests."], "caution": "The crystal's structure or ground state is in some doubt; see the notes after the results.", "values": {"has_imaginary_modes": false, "highest_frequency_cm-1": 1152, "optical_frequencies_at_gamma_cm-1": [39, 43, 48, 49, 50, 50, 54, 56, 57, 58, 58, 58, 60, 62, 63, 67, 69, 70, 71, 80, 83, 84, 86, 98, 98, 98, 102, 103, 104, 106, 108, 110, 110, 110, 111, 116, 118, 118, 119, 119, 122, 124, 126, 127, 136, 435, 437, 438, 440, 441, 441, 442, 443, 597, 598, 600, 600, 601, 601, 602, 602, 604, 605, 606, 612, 964, 964, 964, 964, 1079, 1085, 1085, 1086, 1086, 1087, 1088, 1100, 1112, 1116, 1132, 1134], "highest_longitudinal_frequency_at_gamma_cm-1": 1152, "frequencies_at_zone_boundary_cm-1": {"q = (0, 0, 1/2)": [25, 25, 27, 27, 45, 45, 51, 51, 53, 53, 54, 54, 59, 59, 59, 59, 62, 62, 64, 64, 67, 67, 83, 83, 86, 86, 98, 98, 101, 101, 106, 106, 109, 109, 110, 110, 112, 112, 114, 114, 120, 120, 121, 121, 124, 124, 152, 152, 436, 436, 440, 440, 440, 440, 442, 442, 599, 599, 601, 601, 601, 601, 602, 602, 605, 605, 611, 611, 964, 964, 964, 964, 1082, 1082, 1085, 1085, 1087, 1087, 1106, 1106, 1126, 1126, 1136, 1136], "q = (1/2, 0, 0)": [33, 33, 33, 33, 44, 44, 51, 51, 51, 51, 53, 53, 58, 58, 59, 59, 65, 65, 66, 66, 69, 69, 83, 83, 87, 87, 98, 98, 98, 98, 100, 100, 110, 110, 113, 113, 114, 114, 118, 118, 121, 121, 126, 126, 128, 128, 143, 143, 436, 436, 440, 440, 441, 441, 442, 442, 597, 597, 599, 599, 602, 602, 602, 602, 608, 608, 611, 611, 964, 964, 964, 964, 1081, 1081, 1085, 1085, 1086, 1086, 1099, 1099, 1128, 1128, 1143, 1143], "q = (1/2, 0, 1/2)": [34, 34, 38, 38, 40, 40, 41, 41, 54, 54, 57, 57, 62, 62, 62, 62, 64, 64, 68, 68, 68, 68, 74, 74, 88, 88, 97, 97, 98, 98, 98, 98, 110, 110, 114, 114, 115, 115, 119, 119, 122, 122, 124, 124, 135, 135, 138, 138, 436, 436, 440, 440, 441, 441, 442, 442, 597, 597, 600, 600, 602, 602, 602, 602, 607, 607, 610, 610, 964, 964, 964, 964, 1085, 1085, 1085, 1085, 1086, 1086, 1096, 1096, 1133, 1133, 1138, 1138], "q = (0, 1/2, 0)": [40, 40, 42, 42, 48, 48, 50, 50, 53, 53, 54, 54, 56, 56, 58, 58, 67, 67, 68, 68, 73, 73, 78, 78, 89, 89, 100, 100, 100, 100, 103, 103, 105, 105, 112, 112, 118, 118, 118, 118, 121, 121, 122, 122, 129, 129, 137, 137, 435, 435, 437, 437, 445, 445, 446, 446, 597, 597, 600, 600, 603, 603, 604, 604, 607, 607, 608, 608, 964, 964, 964, 964, 1081, 1081, 1082, 1082, 1095, 1095, 1107, 1107, 1116, 1116, 1132, 1132], "q = (1/2, 1/2, 0)": [42, 42, 42, 42, 52, 52, 52, 52, 54, 54, 54, 54, 58, 58, 58, 58, 66, 66, 66, 66, 80, 80, 80, 80, 95, 95, 95, 95, 101, 101, 101, 101, 108, 108, 108, 108, 118, 118, 118, 118, 123, 123, 123, 123, 132, 132, 132, 132, 436, 436, 436, 436, 446, 446, 446, 446, 598, 598, 598, 598, 602, 602, 602, 602, 609, 609, 609, 609, 964, 964, 964, 964, 1082, 1082, 1082, 1082, 1103, 1103, 1103, 1103, 1124, 1124, 1124, 1124], "q = (0, 1/2, 1/2)": [43, 43, 45, 45, 45, 45, 50, 50, 51, 51, 54, 54, 55, 55, 60, 60, 61, 61, 69, 69, 75, 75, 77, 77, 92, 92, 95, 95, 101, 101, 104, 104, 106, 106, 111, 111, 117, 117, 118, 118, 121, 121, 123, 123, 130, 130, 137, 137, 435, 435, 436, 436, 446, 446, 446, 446, 597, 597, 600, 600, 603, 603, 604, 604, 607, 607, 609, 609, 964, 964, 964, 964, 1079, 1079, 1082, 1082, 1095, 1095, 1108, 1108, 1114, 1114, 1134, 1134], "q = (1/2, 1/2, 1/2)": [43, 43, 43, 43, 50, 50, 50, 50, 53, 53, 53, 53, 57, 57, 57, 57, 67, 67, 67, 67, 81, 81, 81, 81, 95, 95, 95, 95, 100, 100, 100, 100, 108, 108, 108, 108, 119, 119, 119, 119, 123, 123, 123, 123, 133, 133, 133, 133, 436, 436, 436, 436, 446, 446, 446, 446, 598, 598, 598, 598, 602, 602, 602, 602, 609, 609, 609, 609, 964, 964, 964, 964, 1081, 1081, 1081, 1081, 1101, 1101, 1101, 1101, 1127, 1127, 1127, 1127]}, "dispersion_cm-1": {"(ζ, 0, 0)": {"ζ = 0": [0, 0, 0, 39, 43, 48, 49, 50, 50, 54, 56, 57, 57, 58, 58, 60, 62, 63, 67, 69, 70, 71, 80, 83, 84, 86, 97, 98, 98, 102, 103, 104, 108, 110, 110, 110, 111, 116, 118, 118, 119, 119, 122, 124, 126, 127, 135, 160, 435, 437, 438, 440, 441, 441, 442, 443, 597, 598, 600, 601, 601, 602, 602, 604, 604, 606, 611, 612, 964, 964, 964, 964, 1079, 1085, 1085, 1086, 1086, 1087, 1088, 1112, 1116, 1130, 1134, 1152], "ζ = 1/4*": [18, 18, 29, 40, 43, 44, 49, 50, 50, 51, 53, 55, 57, 58, 59, 62, 62, 65, 67, 68, 71, 75, 75, 83, 86, 87, 96, 98, 98, 100, 101, 102, 109, 110, 110, 112, 113, 115, 117, 119, 120, 121, 124, 124, 127, 130, 133, 155, 435, 437, 438, 440, 441, 441, 442, 442, 597, 598, 599, 601, 601, 602, 602, 602, 605, 608, 611, 611, 964, 964, 964, 964, 1079, 1083, 1085, 1085, 1086, 1087, 1090, 1111, 1119, 1130, 1136, 1150], "ζ = 1/2": [33, 33, 33, 33, 44, 44, 51, 51, 51, 51, 53, 53, 58, 58, 59, 59, 65, 65, 66, 66, 69, 69, 83, 83, 87, 87, 98, 98, 98, 98, 100, 100, 110, 110, 113, 113, 114, 114, 118, 118, 121, 121, 126, 126, 128, 128, 143, 143, 436, 436, 440, 440, 441, 441, 442, 442, 597, 597, 599, 599, 602, 602, 602, 602, 608, 608, 611, 611, 964, 964, 964, 964, 1081, 1081, 1085, 1085, 1086, 1086, 1099, 1099, 1128, 1128, 1143, 1143]}, "(0, ζ, 0)": {"ζ = 0": [0, 0, 0, 39, 43, 48, 49, 50, 50, 54, 56, 57, 57, 57, 58, 60, 62, 63, 67, 69, 70, 71, 80, 83, 84, 97, 97, 98, 98, 102, 103, 104, 106, 108, 110, 110, 111, 113, 116, 118, 118, 119, 119, 124, 126, 127, 136, 163, 435, 437, 438, 440, 441, 441, 442, 443, 597, 598, 600, 600, 601, 602, 602, 604, 605, 606, 609, 612, 964, 964, 964, 964, 1079, 1085, 1085, 1086, 1087, 1088, 1100, 1112, 1116, 1132, 1134, 1141], "ζ = 1/4*": [23, 24, 40, 43, 45, 48, 49, 49, 51, 52, 56, 56, 57, 59, 59, 60, 60, 66, 66, 68, 68, 76, 81, 82, 86, 93, 98, 98, 100, 100, 104, 104, 104, 108, 112, 112, 113, 115, 116, 118, 118, 119, 124, 124, 125, 128, 130, 155, 435, 436, 437, 439, 442, 443, 444, 445, 597, 597, 598, 599, 602, 603, 605, 605, 606, 606, 609, 610, 964, 964, 964, 964, 1078, 1082, 1085, 1087, 1091, 1091, 1104, 1112, 1113, 1126, 1127, 1139], "ζ = 1/2": [40, 40, 42, 42, 48, 48, 50, 50, 53, 53, 54, 54, 56, 56, 58, 58, 67, 67, 68, 68, 73, 73, 78, 78, 89, 89, 100, 100, 100, 100, 103, 103, 105, 105, 112, 112, 118, 118, 118, 118, 121, 121, 122, 122, 129, 129, 137, 137, 435, 435, 437, 437, 445, 445, 446, 446, 597, 597, 600, 600, 603, 603, 604, 604, 607, 607, 608, 608, 964, 964, 964, 964, 1081, 1081, 1082, 1082, 1095, 1095, 1107, 1107, 1116, 1116, 1132, 1132]}, "(0, 0, ζ)": {"ζ = 0": [0, 0, 0, 39, 43, 48, 49, 50, 50, 54, 56, 57, 57, 57, 58, 60, 62, 63, 67, 69, 70, 71, 80, 83, 84, 86, 98, 98, 102, 103, 104, 106, 108, 110, 110, 110, 111, 111, 116, 118, 118, 119, 122, 124, 126, 127, 136, 161, 435, 437, 438, 440, 441, 441, 442, 443, 598, 600, 600, 601, 601, 601, 602, 602, 605, 606, 609, 612, 964, 964, 964, 964, 1079, 1085, 1086, 1086, 1087, 1088, 1100, 1112, 1116, 1132, 1134, 1138], "ζ = 1/4*": [13, 14, 24, 35, 38, 47, 50, 51, 52, 55, 56, 57, 58, 58, 59, 60, 60, 62, 64, 67, 68, 70, 81, 83, 85, 86, 98, 98, 101, 102, 105, 107, 108, 109, 110, 110, 111, 112, 115, 116, 118, 120, 122, 123, 123, 126, 142, 159, 435, 437, 438, 440, 440, 441, 442, 442, 598, 600, 600, 601, 601, 601, 602, 602, 605, 605, 609, 611, 964, 964, 964, 964, 1079, 1085, 1085, 1086, 1086, 1087, 1103, 1110, 1120, 1130, 1134, 1137], "ζ = 1/2": [25, 25, 27, 27, 45, 45, 51, 51, 53, 53, 54, 54, 59, 59, 59, 59, 62, 62, 64, 64, 67, 67, 83, 83, 86, 86, 98, 98, 101, 101, 106, 106, 109, 109, 110, 110, 112, 112, 114, 114, 120, 120, 121, 121, 124, 124, 152, 152, 436, 436, 440, 440, 440, 440, 442, 442, 599, 599, 601, 601, 601, 601, 602, 602, 605, 605, 611, 611, 964, 964, 964, 964, 1082, 1082, 1085, 1085, 1087, 1087, 1106, 1106, 1126, 1126, 1136, 1136]}}, "density_of_states": {"bin_width_cm-1": 100, "percent_of_modes": [35, 22, 0, 0, 10, 5, 10, 0, 0, 5, 8, 7]}, "mean_frequency_cm-1": 380, "mean_frequency_by_element_cm-1": {"Cs": 63, "S": 665, "O": 467}, "debye_temperature_of_the_mean_frequency_K": 729, "widest_gap_cm-1": 352, "branch_groups": [{"branches": 48, "range_cm-1": [0, 163], "kinetic_energy_percent": {"Cs": 50, "O": 42}}, {"branches": 8, "range_cm-1": [435, 446], "kinetic_energy_percent": {"O": 100}}, {"branches": 12, "range_cm-1": [596, 612], "kinetic_energy_percent": {"O": 79, "S": 21}}, {"branches": 4, "range_cm-1": [964, 964], "kinetic_energy_percent": {"O": 100}}, {"branches": 12, "range_cm-1": [1078, 1152], "kinetic_energy_percent": {"O": 54, "S": 46}}], "zero_point_energy_meV_per_atom": 70.7, "vibrational_free_energy_meV_per_atom": {"50 K": 70, "100 K": 64, "200 K": 45, "298 K": 17, "600 K": -101, "1000 K": -312}, "vibrational_entropy_J_per_K_mol_atoms": {"50 K": 6.0, "100 K": 13.6, "200 K": 23.4, "298 K": 30.2, "600 K": 44.5, "1000 K": 56.3}, "isochoric_heat_capacity_J_per_K_mol_atoms": {"50 K": 8.9, "100 K": 12.7, "200 K": 15.9, "298 K": 18.3, "600 K": 22.2, "1000 K": 23.8}, "isochoric_specific_heat_at_298_K_J_per_g_K": 0.353, "mean_on_site_force_constant_N_per_m": {"Cs": 36, "S": 1201, "O": 332}, "rms_displacement_along_one_axis_at_298_K_Å": {"Cs": 0.144, "S": 0.12, "O": 0.159}, "rms_displacement_along_one_axis_at_0_K_Å": {"Cs": 0.048, "S": 0.049, "O": 0.074}, "rms_displacement_by_axis_at_298_K_Å": {"Cs": {"a": 0.148, "b": 0.141, "c": 0.142}, "S": {"a": 0.123, "b": 0.118, "c": 0.118}, "O": {"a": 0.163, "b": 0.157, "c": 0.157}}}, "measured": ["The measured heat capacity is 19.27 J/(K·mol of atoms), at 298 K (quoted by the CRC Handbook of Chemistry and Physics, 2000).", "The measured standard entropy is 30.27 J/(K·mol of atoms), at 298 K (quoted by the CRC Handbook of Chemistry and Physics, 2000).", "A measured heat capacity is at constant pressure, and so tends to lie above one at constant volume. It also includes any share of the spins and of the conduction electrons.", "A measured entropy includes any share of the spins and of the conduction electrons, and what expansion adds, which a value at a fixed volume leaves out.", "Measured: heat capacity 134.9 J/(mol K), or 19.27 J/(K·mol of atoms) (298.15 K, evaluated compilation).", "Measured: heat capacity 135.1 J/(mol K), or 19.3 J/(K·mol of atoms) (298 K).", "Measured: heat capacity 134.9 J/(mol K) (298.15 K, evaluated compilation).", "Measured: standard entropy 211.9 J/(mol K) (orthorhombic, 298 K).", "Measured: standard entropy 212 J/(mol K) (orthorhombic).", "Measured: standard entropy 211.9 J/(mol K) (298.15 K, evaluated compilation)."], "structure": {"cell": {"a": 8.279, "b": 6.259, "c": 10.962}, "sites": [["Cs", "4c", 0.0121, 0.25, 0.1982], ["Cs", "4c", 0.3264, 0.25, 0.9086], ["S", "4c", 0.2587, 0.25, 0.5828], ["O", "4c", 0.2026, 0.25, 0.4536], ["O", "4c", 0.4376, 0.25, 0.5881], ["O", "8d", 0.1949, 0.056, 0.6448]], "relaxed_in": "r²SCAN", "starting_structure": "a measured one from the Crystallography Open Database"}, "ground_state": {"method": "r²SCAN", "program": "dft", "energy_above_hull_meV_per_atom": 0, "magnetic_order": "none"}, "notes_on_the_results": {"notes": ["The zone's boundary is listed only where a wave doubles the cell. The softest mode there has 77% of its kinetic energy on Cs and 16% on O, and moves the atoms mostly along a.", "The remaining notes are on the crystal's structure and ground state.", "Learned potentials relaxed some other structures of this formula and put them higher, and DFT didn't calculate them, so one may still be lower."]}, "run_times": {"this_property": ["r²SCAN single point (28 atoms, 32 k-points): 25 s on 4 vCPUs (AMD EPYC).", "r²SCAN single point, 109 runs: from 9 s (28 atoms, 32 k-points) to 41 s (56 atoms, 16 k-points) on 16 vCPUs, summing to 40 min.", "r²SCAN DFPT permittivity and Born charges with their ground state (28 atoms, 24 k-points, further k-points of its own for the field's response): 20 s on 16 vCPUs (AMD EPYC).", "phonopy, phonon spectrum and thermal properties from given force constants (28 atoms): 6 s on 4 vCPUs (AMD EPYC).", "phonopy, phonon density of states from given force constants (28 atoms): 3 s on 4 vCPUs (AMD EPYC).", "phonopy, phonon dispersion from given force constants (28 atoms): 2 s on 4 vCPUs (AMD EPYC).", "Together these used 11 vCPU-hours."]}}